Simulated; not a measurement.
{"formula": "Mg3P2", "space_group": "Ia-3", "property": "point defect", "of": {"defect": "Sc on Mg's site"}, "method": {"name": "HSE06 supercell at one k-point, with the atoms held where r²SCAN left them after a search in PBEsol, and corrected for its size", "program": "VASP 6.6.1, with our DFT code for the band gap and the permittivities, and pydefect 0.10.1 for the correction"}, "notes": ["Where Sc has a partly filled d or f shell, its levels are less sure, since its structures and spins come from semilocal functionals, and a hybrid too can misplace such a shell.", "Only the nearest neighbours are listed, so longer bonds may be left out.", "A shallow level's depth isn't the hybrid's own, since the model takes its mass and permittivity from the study in r²SCAN.", "The remaining notes are on the crystal's structure and ground state.", "The gap in r²SCAN is typically 20 to 30% too narrow, by our tests."], "structure": {"cell": {"a": 12.011}, "sites": [["Mg", "48e", 0.1038, 0.1362, 0.6299], ["P", "8a", 0, 0, 0], ["P", "24d", 0.2737, 0, 0.25]], "relaxed_in": "r²SCAN", "starting_structure": "a measured one from the Crystallography Open Database"}, "values": {"host_band_gap_eV": 2.24, "stable_charges": [1, 0], "further_charges_may_be_stable": true, "transition_levels": [{"charges": "+1/0", "above_valence_band_eV": 2.2, "below_conduction_band_eV": 0.04, "kind": "shallow donor"}]}, "ground_state": {"method": "r²SCAN", "program": "our DFT code", "energy_above_hull_meV_per_atom": 0, "magnetic_order": "none"}, "notes_on_the_results": {"notes": ["Charges from +1 to −3 were calculated, in a supercell of 80 atoms whose images lie 12.0 Å apart. There, at one mean-value k-point, away from Γ, VASP relaxed 20 defect structures with PBEsol, and then, with r²SCAN, the best at each charge that the defect held. A relaxation stops, often at its first step in the second functional, once it is predicted to gain under 4 meV more in the first or 8 meV in the second, and that gain is counted. One that runs out of steps may have up to 50 meV left. The size correction (after Kumagai and Oba) uses a static permittivity of 11.0.", "VASP then ran HSE06 on three of the defect's structures and on the perfect cell, with the atoms held. Those are the states that were stable in r²SCAN or might become so, with any other spin that lay lowest in PBEsol but that neither of the two could hold, and the hybrid hasn't tested any other charge. The valence-band top is the perfect cell's highest level, moved by r²SCAN's step from its k-point to the true top, and the gap of 2.2 eV is HSE06's by our DFT code.", "As the Fermi level rises through the gap, the defect's charge goes from +1 to 0. (+1/0) is shallow: no deeper state of its electron was found, and a hydrogen-like model with a calculated band mass of 0.35 free-electron masses binds it by roughly 0.04 eV. No negative state was found to be stable in the gap (but no starting structure put a second electron into the first one's distortion).", "Counting from the valence-band top, the study from r²SCAN's energies, in the same gap, has (+1/0) at 2.05 eV. That study's energy at a charge of 0 isn't plain r²SCAN's, whose self-interaction tends to spread a carrier. The trapped electron's energy is taken from its orbital, as calculated in the same structure without that carrier.", "At a charge of +1, it has 4 P at 2.56 to 2.59 Å, where Mg had 4 P at 2.53 to 2.63 Å."], "on_the_method": {"known_error": "Twenty donors' levels were 0.13 eV from measured ones on average, but the eight deeper than 0.1 eV were 0.3 off and the worst 1.2."}}, "run_times": {"this_property": ["Our DFT code, r²SCAN single point (40 atoms, 3×3×3 k-mesh): 14 s on 4 vCPUs (AMD EPYC).", "Our DFT code, HSE06 single point (40 atoms, 3×3×3 k-mesh): 93 s on 32 vCPUs (AMD EPYC).", "Our DFT code, r²SCAN single point with band energies (40 atoms, 3×3×3 k-mesh, bands at 4 k-points): 8 s on 16 vCPUs (AMD EPYC).", "Our DFT code, r²SCAN DFPT Γ-point phonons, permittivity and Born charges with their ground state (40 atoms, 3×3×3 k-mesh, further k-points of its own for the field's response): 2.4 min on 16 vCPUs (AMD EPYC).", "pydefect, finite-size charge corrections, 31 runs: 2 to 4 s each on 4 vCPUs, summing to 83 s.", "Its runs, timed or not, include those on the perfect crystal, and the semilocal search for the defect's structures."]}}